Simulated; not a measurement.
{"formula": "Tm(SO4)(OH)", "space_group": "P2_1/c", "property": "lattice thermal conductivity", "of": {"temperature_K": 600}, "method": {"name": "the phonons' Boltzmann equation with three-phonon, four-phonon and isotope scattering, and wave-like tunnelling between branches, on forces from r²SCAN", "program": "Our DFT code, and phono3py 4.13, with our own scripts for the force constants, the four-phonon rates and the isotopes' scattering", "known_error": "In our test of r²SCAN near 300 K on 7 crystals with such strongly damped phonons, it was typically a factor of 1.4 from the measured value, and mostly too low. None of those was a metal or a magnet, or held hydrogen. Our first tests had four-phonon rates from the quartic constants alone. With this record's method, on r²SCAN's or r²SCAN+rVV10's forces from our DFT code, 68 crystals' conductivities near 300 K lay a median of 12% above their measured values, and missed them by a factor of 1.3 on average. Most of those have no molecular ion."}, "notes": ["The conductivity is a mean over directions, for the perfect lattice as it is at 0 K, whether or not that survives to this temperature.", "The force constants were fitted to the forces in 70 randomly displaced supercells, with Born charges found by perturbation theory in our DFT code with r²SCAN.", "The strongest bonds set the cubic forces' share, which says little of a loosely held atom.", "The carriers' medians are weighted by the heat that each mode carries, and that of the free path needn't be the product of the other two. These medians follow whichever modes still carry the heat, so more scattering can raise them.", "Branches are counted from the lowest at each wavevector.", "The phonons' mesh has 45 wavevectors, and a listed mode's share of the heat is that of all its equivalent wavevectors together. The modes nearest Γ also stand for the longer waves that the mesh misses, so their shares, and those of the lowest frequencies, depend on the mesh.", "Tunnelling between branches is in the conductivity, and is left out of the shares of the heat and of the medians.", "The 4f levels of Tm, which scatter phonons and hold heat in a real crystal, are left out.", "Hydrogen's zero-point motion is large, and its effect on the force constants is left out. In our test, r²SCAN gave LiH 1.5 times its measured conductivity, and NaH 3 times a pressed pellet's.", "An element's sites are numbered in the order in which the structure lists them.", "Wavevectors q are in the reciprocal axes of the conventional cell.", "Our tests of these vibrations against measurement had no crystal with a partly filled 4f shell in the core.", "The remaining notes are on the crystal's structure and ground state.", "Tm is calculated as trivalent, with its 4f electrons held in the core, so their moment and levels are left out. Its PAW file is pslibrary's, regenerated with an added f projector that was set by agreement with VASP.", "Tm's empty 4f level may really lie below the conduction band, and narrow the gap.", "The gap in r²SCAN is usually too narrow, unless a real 4f level lies inside it."], "caution": "Some of these results are doubtful; see the notes after them.", "values": {"conductivity_W_per_m_K": 1.2, "conductivity_by_axis_W_per_m_K": {"a": 1.3, "b": 1.0, "c": 1.4}, "isotopically_pure_conductivity_W_per_m_K": 1.2, "conductivity_in_100_nm_grains_W_per_m_K": 1.1, "conductivity_by_axis_within_one_100_nm_grain_W_per_m_K": {"a": 1.2, "b": 0.93, "c": 1.3}, "frequency_below_which_heat_is_carried_in_100_nm_grains_cm-1": {"50%": 54, "90%": 230}, "percent_of_heat_by_the_lowest_three_branches_in_100_nm_grains": 56, "lattice_thermal_diffusivity_mm2_per_s": 0.38, "isochoric_heat_capacity_MJ_per_m3_K": 3.2, "heat_carriers": {"median_free_path_nm": 10, "median_speed_km_per_s": 2.3, "median_lifetime_ps": 3.5, "percent_of_heat_capacity_that_carries_half_the_heat": 0.48}, "frequency_below_which_heat_is_carried_cm-1": {"50%": 49, "90%": 205}, "percent_of_heat_by_frequency_cm-1": {"0 to 100": 78, "100 to 200": 12, "200 to 300": 2, "300 to 400": 2, "400 to 500": 1, "500 to 600": 0, "600 to 700": 1, "over 700": 4}, "percent_of_heat_by_branch": {"1": 22, "2": 31, "3": 7, "4": 8, "5": 3, "6": 1, "7 to 192": 29}, "modes_that_carry_the_most_heat": [{"branch": 2, "at": "q = (1/5, 0, 0)", "equivalent_wavevectors": 2, "frequency_cm-1": 34, "speed_km_per_s": 2.9, "lifetime_ps": 10, "percent_of_heat": 6.3}, {"branch": 2, "at": "q = (0, 1/3, 0)", "equivalent_wavevectors": 2, "frequency_cm-1": 33, "speed_km_per_s": 3.0, "lifetime_ps": 8.6, "percent_of_heat": 5.4}, {"branch": 1, "at": "q = (1/5, 0, −1/3)", "equivalent_wavevectors": 2, "frequency_cm-1": 30, "speed_km_per_s": 2.8, "lifetime_ps": 9.9, "percent_of_heat": 5.2}, {"branch": 4, "at": "q = (1/5, 0, −1/3)", "equivalent_wavevectors": 2, "frequency_cm-1": 54, "speed_km_per_s": 4.5, "lifetime_ps": 3.8, "percent_of_heat": 5.1}, {"branch": 2, "at": "q = (1/5, 1/3, −1/3)", "equivalent_wavevectors": 4, "frequency_cm-1": 41, "speed_km_per_s": 2.6, "lifetime_ps": 6.1, "percent_of_heat": 4.8}, {"branch": 2, "at": "q = (1/5, 0, −1/3)", "equivalent_wavevectors": 2, "frequency_cm-1": 34, "speed_km_per_s": 3.0, "lifetime_ps": 7.3, "percent_of_heat": 4.2}, {"branch": 2, "at": "q = (1/5, 1/3, 0)", "equivalent_wavevectors": 4, "frequency_cm-1": 47, "speed_km_per_s": 2.9, "lifetime_ps": 3.8, "percent_of_heat": 3.8}, {"branch": 3, "at": "q = (1/5, 0, 0)", "equivalent_wavevectors": 2, "frequency_cm-1": 55, "speed_km_per_s": 3.9, "lifetime_ps": 3.3, "percent_of_heat": 3.7}], "heat_capacity_weighted_anharmonic_linewidth_percent_of_frequency": 4.2, "that_linewidth_without_four_phonon_scattering_percent": 2.7, "cubic_forces_at_classical_thermal_displacements_percent_of_harmonic": 19, "four_phonon_percent_of_heat_carrying_phonons_scattering": 13, "tunnelling_percent_of_conductivity": 40}, "structure": {"cell": {"a": 7.862, "b": 10.849, "c": 10.793, "beta": 132.26}, "sites": [["Tm", "4e", 0.214, 0.0624, 0.3725], ["Tm", "4e", 0.2781, 0.5731, 0.5905], ["H", "4e", 0.0411, 0.1186, 0.8775], ["H", "4e", 0.448, 0.5866, 0.1416], ["S", "4e", 0.1347, 0.1688, 0.6357], ["S", "4e", 0.4117, 0.6923, 0.3673], ["O", "4e", 0.0311, 0.5432, 0.6305], ["O", "4e", 0.0497, 0.593, 0.9007], ["O", "4e", 0.1003, 0.2009, 0.1602], ["O", "4e", 0.1231, 0.1696, 0.494], ["O", "4e", 0.2333, 0.6275, 0.354], ["O", "4e", 0.3166, 0.7421, 0.2041], ["O", "4e", 0.3579, 0.1214, 0.7849], ["O", "4e", 0.4037, 0.1054, 0.0741], ["O", "4e", 0.4858, 0.011, 0.358], ["O", "4e", 0.5004, 0.7053, 0.9858]], "relaxed_in": "r²SCAN", "starting_structure": "a measured one from the Crystallography Open Database"}, "ground_state": {"method": "r²SCAN", "program": "our DFT code", "energy_above_hull_meV_per_atom": 0, "magnetic_order_without_4f_moments": "none"}, "notes_on_the_results": {"notes": ["The isotopes' scattering is by Tamura's formula, with each atom's density of modes from our own sum over 5,208 wavevectors, in place of phono3py's widths.", "The four-phonon rates are our own sum of the golden rule. Beside the quartic constants, their amplitude has the cubic ones in second order, which cancel much of the quartic term where stiff bonds swing.", "Resonances, which the three-phonon rates already count, are subtracted from the four-phonon ones, and a rate that then falls below zero is set to zero.", "The mean conductivity may not be converged, since in the relaxation-time approximation it changes by 13% between a coarser mesh of phonons and this one.", "The values by direction may not be converged either, since the mesh of phonons has only 45 wavevectors.", "The conductivity would be 11% higher without four-phonon scattering, and unchanged in the relaxation-time approximation.", "Our own correction for the longest sound waves, which phono3py's mesh samples poorly, gives 14% of the conductivity.", "The grains' walls are taken to scatter every phonon. The conductivity in grains includes 0.49 W/(m K) of tunnelling, which was calculated again with the walls' scattering added to the modes' widths. The values by axis within one grain include tunnelling.", "Tunnelling isn't calculated again for the mean values without four-phonon scattering and with one isotope of each element, but is held at 0.49 W/(m K).", "By the fitted force constants, the lowest optical mode at Γ is 52 cm⁻¹, with 83% of its kinetic energy on Tm (73% on Tm1) and 14% on O; and the lowest mode of the waves that double the cell, at q = (0, 1/2, 0), is 37 cm⁻¹, with 69% of its kinetic energy on Tm (36% on Tm1 and 33% on Tm2) and 23% on O. Under 40 cm⁻¹ the fit can be off by tens of cm⁻¹, and can hide a weak instability. A mode can be low because its atoms are heavy, so these shares needn't show which atom is held most loosely.", "At 600 K its phonons are strongly damped. Heat then also shifts their frequencies, which is left out, and can change the value by a third or more.", "A separate calculation of its harmonic spectrum, by frozen waves, found no imaginary mode at its own wavevectors."]}, "run_times": {"this_property": ["Drawing of randomly displaced supercells: 14 s on 4 vCPUs (AMD EPYC).", "Our DFT code, r²SCAN single point, 74 runs: from 21 s (192 atoms, 2 k-points) to 3.1 min (320 atoms, 4 k-points) on 16 vCPUs, summing to 76 min.", "Our DFT code, r²SCAN DFPT permittivity and Born charges with their ground state (64 atoms, 16 k-points): 6.8 min on 16 vCPUs (Intel Xeon).", "phono3py and our own script, phonon Boltzmann transport with three-phonon scattering and randomly sampled four-phonon processes, after a fit of force constants to given forces (64 atoms, 45 three-phonon q-points): 57 min on 60 vCPUs (AMD EPYC).", "Together these used 79 vCPU-hours."]}}